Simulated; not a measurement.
{"formula": "Mg3ZnO4", "space_group": "Cmmm", "property": "point defect", "of": {"defect": "Al on Zn's site"}, "method": {"name": "HSE06 supercell at one k-point, with the atoms held where r²SCAN left them after a search in PBEsol, and corrected for its size", "program": "VASP 6.6.1, with our DFT code for the band gap and the permittivities, and pydefect 0.10.1 for the correction"}, "notes": ["Charges from +1 to −1 were calculated, in a supercell of 96 atoms whose images lie 10.3 Å apart. There, at one mean-value k-point, away from Γ, VASP relaxed nine defect structures with PBEsol, and then, with r²SCAN, the best at each charge that the defect held. A relaxation stops, often at its first step in the second functional, once it is predicted to gain under 4 meV more in the first or 8 meV in the second, and that gain is counted. One that runs out of steps may have up to 50 meV left. The size correction (after Kumagai and Oba) uses a static permittivity of 12.0 to 12.8 by axis.", "Only the nearest neighbours are listed, so longer bonds may be left out.", "The remaining notes are on the crystal's structure and ground state.", "The gap in r²SCAN is typically 20 to 30% too narrow, by our tests."], "caution": "Some of these results are doubtful; see the notes after them.", "values": {"host_band_gap_eV": 5.29, "stable_charges": [1, 0], "transition_levels": [{"charges": "+1/0", "above_valence_band_eV": 5.26, "below_conduction_band_eV": 0.03, "kind": "shallow donor"}]}, "structure": {"cell": {"a": 5.965, "b": 8.44, "c": 2.987}, "sites": [["Mg", "2a", 0, 0, 0], ["Mg", "4f", 0.25, 0.25, 0.5], ["Zn", "2b", 0.5, 0, 0], ["O", "4h", 0.2452, 0, 0.5], ["O", "4i", 0, 0.2473, 0]], "relaxed_in": "r²SCAN", "starting_structure": "a calculated one from the Alexandria database"}, "ground_state": {"method": "r²SCAN", "program": "our DFT code", "energy_above_hull_meV_per_atom": 24, "magnetic_order": "none"}, "notes_on_the_results": {"notes": ["VASP then ran HSE06 on two of the defect's structures and on the perfect cell, with the atoms held. Those are the states that were stable in r²SCAN or might become so, and the hybrid hasn't tested any other charge. The valence-band top is the perfect cell's highest level, moved by r²SCAN's step from its k-point to the true top, and the gap of 5.3 eV is HSE06's by our DFT code.", "As the Fermi level rises through the gap, the defect's charge goes from +1 to 0. (+1/0) is shallow: no deeper state of its electron was found, and a hydrogen-like model with a calculated band mass of 0.33 free-electron masses binds it by roughly 0.03 eV. No negative state was found to be stable in the gap.", "Counting from the valence-band top, the study from r²SCAN's energies, in the same gap, has (+1/0) shallow, about 0.03 eV from the conduction-band bottom by a hydrogen-like model.", "At a charge of +1, it has 6 O at 1.98 Å, where Zn had 6 O at 2.13 Å.", "In HSE06 some of the charge is in a band at a charge of 0, so that state is left out.", "At a charge of −1 the extra electrons spread widely from each of the search's usual starting structures that settled in PBEsol, whose conduction band lies too low. So three distorted starting structures were relaxed again at a k-point where that band lies 1.10 eV higher. None gave a settled structure with those electrons localised in the gap. A DX centre isn't ruled out.", "These further numbers aren't settled. A state at a charge of 0 isn't counted, since some of the charge is in a band. If it is counted, then by HSE06's own states, at +1 and 0, (+1/0) lies 0.35 eV inside the conduction band. The energy of so spread an electron depends on the cell. At its one k-point, the perfect crystal's lowest empty level lies 0.69 eV above the conduction-band bottom, and the electron gains up to 0.14 eV by exchange with itself.", "A shallow level's depth isn't the hybrid's own, since the model takes its mass and permittivity from the study in r²SCAN. HSE06 often makes so wide a gap too narrow, by a few tenths of an eV or, in the widest, by over 2 eV, so levels may lie further from one edge or both than is given, and one just inside the true gap may be missed.", "Another form of this crystal is 1 meV per atom lower, so this one may be unstable to a distortion that this supercell can't hold."], "on_the_method": {"known_error": "Twenty donors' levels were 0.13 eV from measured ones on average, but the eight deeper than 0.1 eV were 0.3 off and the worst 1.2."}}, "run_times": {"this_property": ["Our DFT code, r²SCAN single point (8 atoms, 120 k-points): 3 s on 4 vCPUs (AMD EPYC).", "Our DFT code, HSE06 single point with band energies (8 atoms, 105 k-points, bands at 4 k-points): 17 s on 16 vCPUs (Intel Xeon).", "Our DFT code, r²SCAN single point with band energies (8 atoms, 250 k-points, bands at 4 k-points): 4 s on 4 vCPUs (AMD EPYC).", "Our DFT code, r²SCAN DFPT Γ-point phonons, permittivity and Born charges with their ground state (8 atoms, 120 k-points, further k-points of its own for the field's response): 10 s on 16 vCPUs (AMD EPYC).", "pydefect, finite-size charge corrections, 12 runs: 2 to 4 s each on 4 vCPUs (AMD EPYC), summing to 29 s.", "Its runs, timed or not, include those on the perfect crystal, and the semilocal search for the defect's structures."]}}